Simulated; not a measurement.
{"film": "amorphous In–Ga–Zn oxide (In:Ga:Zn = 10:1:1)", "defect": "an oxygen vacancy", "method": "Plane-wave PAW DFT in VASP 6.6.1, with the potentials In_d, Ga_d_GW, Zn, O and H, at 450 eV, in a periodic amorphous cell of about 72 metal atoms, made self-consistent at the one k-point (¼, ¼, ¼). Each run begins with a rough one in PBEsol, which in a charged cell gives a BRMIX warning, as it starts from neutral atoms. Every run is a single point at a structure that r²SCAN relaxed in our DFT code, in a cell that a learned potential had quenched. A defect's structure is a minimum from a search about one site. It needn't be the lowest there, nor its charge the stable one. The cell has one defect for about 100 O, and a uniform background cancels any charge. Its O are matched to the perfect film's by the least movement, which also names any vacant site, and a distance from the defect is from the nearest of that site and its H. r²SCAN and LAK are meta-GGAs, and HSE06 is a screened hybrid. A quadrupole coupling, as NMR sees it, is C_Q = eQV_zz/h, where V_zz is the largest principal value in size of the electric field gradient at the nucleus, with the atoms at rest and no spin. η is that tensor's asymmetry, from 0 to 1, and near 1 the sign of C_Q means little. Q is 2.85783 for ²H, −25.58 for ¹⁷O, 772 for ¹¹⁵In, 107 for ⁷¹Ga and 122 for ⁶⁷Zn, in mb (Pyykkö, Mol. Phys. 116, 1328, 2018), the last good to 8%. The cores are frozen, so their polarisation is left out. The atoms described are any H, any hydroxyl's O, the nearest metal to any H on metal and, where electrons are trapped, the nearby metal or pair of metals whose spheres gain most s electrons in r²SCAN. Beside an H, those must also match the metals that hold the electrons in our DFT code. If that leaves no O or no metal, the most changed one is added, which is that within 4 Å whose 1s level the defect moves most, up or down. In, Ga and Zn count as bonded to O within 2.65, 2.35 and 2.5 Å, and to H within 2.45, 2.2 and 2.25, and H to O within 1.3.", "film's_making": "The film is modelled by 7 cubic, periodic and stoichiometric cells of 177 atoms, with no surface and no hydrogen of their own. A learned potential cooled each from a melt, at 30 K/ps from 1,900 to 700 K, at no pressure. Most compositions were cooled more slowly, but those like this one then tend to crystallise. 1 more of this film's cells was dropped for beginning to crystallise. r²SCAN relaxed the cells to zero pressure, though a cube keeps a shear stress of about 1 GPa, and aged them: it put a vacancy (neutral, and +2) or a proton at each O, or a hydride beside each metal atom, relaxed, undid that and relaxed again, and kept any form that was over 0.04 eV lower with no O–O or metal–metal bond. A wider search can still find lower ones. A sputtered or ALD film isn't made so, and its structure may differ.", "known_errors": "Against PySCF's r²SCAN with all electrons in 11 small molecules, the gradients at In, Ga and Zn were on average 10 to 12% too small with the usual potentials, and 2 to 4% with semicore ones, which free the next s and p shells. With either they were about 4% too small at O, and 3% too large at H. In four cells of amorphous InGaZnO₄, semicore potentials raised In's by 10%, Ga's by 9% and Zn's by 4%. No value here is corrected for that. In five defects' cells with the usual potentials, a cutoff of 600 eV or four k-points moved an element's in r²SCAN by under 1% on average. No larger cell was tried, and no second code has repeated a film.", "lab_check": "Against seven measured couplings of Zn, Ga and O in crystalline oxides and hydroxides, r²SCAN's median miss was 20%, which misses our bar of 15%, LAK's 20% and HSE06's 18%. r²SCAN's were 20 to 26% too small at three Ga, 43% at the one Zn, and up to 17% too large at three O. With semicore potentials, which we tried afterwards, its median miss was 18%. We found none at In or H, or in a film.", "series": "Quadrupole couplings: oxygen vacancies in amorphous In–Ga–Zn oxide (In:Ga:Zn = 10:1:1)", "cell": {"name": "cell 1, site 137", "atoms_with_no_defect": "In60 Ga6 Zn6 O105", "side_Å": 13.34, "film's_density_g/cm³": 6.57}, "charge": "+2", "metals_about_the_vacant_site_in_the_perfect_film": "In3Zn", "atoms_within_4_Å_of_the_defect_or_described_below,_by_their_numbers_in_this_cell,_xyz_in_Å": "the vacant site: 0.00 0.00 0.00; O 115: -1.33 1.66 -0.88; In 31: -1.83 1.23 1.07; O 136: -1.58 -0.77 1.74; In 55: 0.26 -1.67 1.85; In 5: 2.39 0.88 0.63; Zn 67: -1.37 0.44 -2.33; O 175: 2.45 -0.16 -1.21; O 105: 2.12 -0.98 1.46; O 169: 0.58 -2.93 0.00; O 73: 1.56 2.64 -0.14; O 131: -0.25 2.34 2.04; In 4: 1.89 -2.18 -1.56; O 167: 0.12 -0.27 -3.36; In 12: -0.09 3.22 -1.42; O 92: -3.07 -0.61 -2.06; In 40: 2.07 0.73 -3.06; O 86: 0.21 -0.44 3.84; O 111: -3.78 0.56 0.73", "nuclei": [{"nucleus": "¹⁷O of atom 86", "is": "the most changed O within 4 Å", "neighbours_(and_how_many_O_each_metal_has)": "In at 2.15 Å (6 O), In at 2.22 Å (6 O), In at 2.26 Å (6 O), In at 2.34 Å (5 O)", "from_the_defect_Å": 3.87, "in_the_perfect_film": "In at 2.14 Å (6 O), In at 2.17 Å (6 O), In at 2.20 Å (6 O)", "moved_from_there_Å": 0.13, "in_the_perfect_film_in_r²SCAN": {"C_Q_MHz": -1.98, "η": 1.0}, "C_Q_MHz": {"r²SCAN": -1.39, "LAK": -1.36, "HSE06": -1.41}, "η": {"r²SCAN": 0.64, "LAK": 0.55, "HSE06": 0.77}}, {"nucleus": "¹¹⁵In of atom 55", "is": "the most changed metal within 4 Å", "neighbours": "O at 2.01, 2.05, 2.08, 2.26 and 2.34 Å; nearest metal In at 3.27 Å", "from_the_defect_Å": 2.51, "in_the_perfect_film": "O at 2.06, 2.07, 2.16, 2.19 and 2.21 Å; nearest metal In at 3.22 Å", "moved_from_there_Å": 0.35, "in_the_perfect_film_in_r²SCAN": {"C_Q_MHz": 258, "η": 0.97}, "C_Q_MHz": {"r²SCAN": -272, "LAK": -270, "HSE06": -287}, "η": {"r²SCAN": 0.98, "LAK": 0.98, "HSE06": 0.99}}], "other_atoms_within_4_Å": {"columns": "the atom (and its neighbours), its distance from the defect in Å, C_Q in MHz in the perfect film in r²SCAN, the same here in r²SCAN, LAK and HSE06, and η here in r²SCAN", "rows": ["O 115 (In2Zn, was In3Zn) 2.30 2.15 4.68 4.27 4.95 0.39", "In 31 (5 O, was 6 O) 2.45 -113 280 277 294 0.27", "O 136 (In4) 2.47 -1.93 2.76 2.57 2.91 0.69", "In 5 (5 O, was 6 O) 2.63 -237 265 261 279 0.48", "Zn 67 (4 O) 2.74 24.4 29.5 30.2 30.1 0.62", "O 175 (In3, was In4) 2.74 1.70 2.73 2.32 3.04 0.18", "O 105 (In3) 2.76 4.36 5.29 4.96 5.55 0.29", "O 169 (In4) 2.99 1.83 1.95 1.65 2.17 0.58", "O 73 (In4) 3.06 -2.06 -2.35 -2.15 -2.48 0.25", "O 131 (In4) 3.12 -1.80 -2.07 -1.93 -2.21 0.78", "In 4 (5 O) 3.28 207 145 141 153 0.47", "O 167 (In3Zn) 3.37 -2.18 -1.98 -1.94 -1.93 0.23", "In 12 (5 O) 3.52 205 -128 -128 -135 0.61", "O 92 (In3Zn) 3.74 1.76 -1.11 -0.94 -1.25 0.68", "In 40 (6 O) 3.76 -219 -233 -231 -247 0.67", "O 111 (In3Zn) 3.89 1.76 1.73 1.57 1.90 0.45"]}, "run_times": ["r²SCAN ground state, with core levels and field gradients, in VASP, 2 runs (176 to 177 atoms): 693 to 739 s each on 16 vCPUs (AMD EPYC).", "LAK ground state, with core levels and field gradients, in VASP (176 atoms): 750 s on 16 vCPUs (Intel Xeon).", "HSE06 ground state, with core levels and field gradients, in VASP (176 atoms): 3,355 s on 16 vCPUs (Intel Xeon)."]}